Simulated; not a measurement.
{"material": "amorphous SiO₂/largely crystalline HfO₂ with an oxide layer of 50% Ra and 50% Th", "family": "dipole layers between amorphous silica and largely crystalline hafnia", "design": {"dopant": "Ra", "codopant": "Th", "share": 50}, "added_cations_1e14_per_cm2": {"Ra": 3.63, "Th": 3.63}, "method": "Learned potentials made this structure. NEP89 quenched the two films, and PET-MAD relaxed them, and then, with every mass set to 25 u, melted the middle of the stack at 5000 K, held it at 3200 K for 4.5 ps, cooled it to 1400 K in 9 ps and then to 100 K, and relaxed it. r²SCAN at 500 eV (PAW, Γ point, dipole correction) then relaxed it for up to 12 steps, towards 0.12 eV/Å. Atoms tagged 0 stayed where the potentials put them, and those tagged 2 moved as one body. The undoped stacks' and crystalline oxides' values were calculated beforehand in the DFT code, with the same PAW files. A threshold shift is the vacuum step of a blank, which is the same stack with a layer of HfO₂, less this stack's.", "check_against_measurements": "This method missed its check: for six elements, differences between mean shifts were 0.32 V off, where 0.25 was allowed and predicting no change gives 0.44. That supports a large change's direction, and not its size. The other quantities are unchecked. No measured shift was compared for Ra. No measured shift was compared for Th.", "limits": "There is no silicon channel, gate metal or fixed charge, and the layer was put at the interface by hand. The potentials have no explicit long-range electrostatics. PET-MAD's energies favour large dipoles more than r²SCAN's do, so it probably exaggerates differences between layers. The slab's free faces can set its gap. The melt's height is fixed by an assumed volume for each oxide, which the added thickness mostly repeats.", "note": "This is one small glass. Its step scatters from glass to glass by 0.6 to 1.2 V, depending on the layer, so only the mean of many is a prediction. A state's shares are as the DFT code divides it among the atoms, and another division would give other shares.", "zero_of_the_shifts": "The blank only adds HfO₂ to HfO₂, which should shift nothing, yet its vacuum step lies 0.26 ± 0.05 V from that of the stack with no layer, for an unknown cause. So the zero of these shifts is unsure by about that much, and those from the blank were mostly more negative than the measured ones.", "threshold_shift_of_all_cells_V": {"mean": -0.759, "standard_error": 0.076, "cells": 128, "mean_from_the_stack_with_no_layer": -0.494}, "r2SCAN": {"vacuum_step_hafnia_less_silica_eV": 0.272, "slab_gap_eV": 3.629, "highest_filled_state_shares": {"O": 0.93, "Si": 0.0, "Hf": 0.06, "Ra": 0.01, "Th": 0.0}, "lowest_empty_state_shares": {"O": 0.55, "Si": 0.01, "Hf": 0.19, "Ra": 0.21, "Th": 0.03}, "threshold_shift_V": -0.726, "largest_force_left_eV_per_angstrom": 0.1, "dopants": {"Ra": {"effective_coordination_number": 6.25, "oxygen_bond_angstrom": 2.81, "share_of_its_oxygens_on_Si": 0.38, "share_of_its_oxygens_on_Hf": 0.65}, "Th": {"effective_coordination_number": 5.63, "oxygen_bond_angstrom": 2.329, "share_of_its_oxygens_on_Si": 0.48, "share_of_its_oxygens_on_Hf": 0.62}}, "Si_O_Si_bridges": 42, "oxygens_on_one_Si": 12, "O_O_bonds": 0}, "structure_from_the_learned_potentials": {"cell_angstrom": [10.5, 10.5, 30.0], "elements": "O O Si Si Si O O O Si O O Si O O Si O Si O Si Si O O O O O Si O Si O O O O Si O Si Si O O Si O O O O Si O O O O O O Si O O Si O O O O O O Si O Si O Si Si O O O Si Si O O O O O O O Hf O O Hf O Hf O Hf Hf O Hf O Hf Hf O O Hf O O O Hf O O O O O O Hf O O Hf O O Hf O O Hf O Hf O Hf O Hf Hf Hf O Hf O Hf O O O Hf O O O O O O O O O Hf O O Hf Ra O O O Ra O O Ra O O O O O O O Th Ra Th Th Th", "tags": "11100011100110011011101000011110000000100010011110101111001111101011100022111121112122111221121122212221122111211111211112212211121212112211111211111111111111111111", "positions_angstrom": [[3.667, 0.402, 10.267], [10.08, 1.17, 9.78], [0.861, 6.866, 11.079], [5.177, 0.056, 6.906], [10.236, 8.836, 7.291], [8.065, 0.122, 8.605], [1.106, 7.632, 14.069], [9.316, 6.747, 14.244], [5.957, 2.615, 11.682], [1.141, 4.42, 7.685], [4.697, 5.555, 5.725], [0.295, 6.17, 13.879], [0.717, 0.573, 12.086], [2.021, 5.082, 5.32], [1.091, 3.98, 6.119], [1.994, 7.908, 11.634], [4.724, 7.722, 14.87], [6.965, 6.523, 6.868], [9.253, 10.3, 9.616], [4.648, 4.054, 9.294], [1.173, 6.256, 9.616], [5.476, 10.496, 8.468], [8.059, 6.902, 9.246], [4.266, 1.364, 6.506], [8.49, 2.088, 6.876], [3.159, 6.142, 5.851], [2.283, 10.496, 5.535], [5.278, 0.192, 10.042], [0.722, 5.766, 12.313], [1.845, 2.297, 10.41], [7.423, 7.716, 11.794], [9.384, 10.019, 6.496], [2.674, 8.983, 6.049], [4.204, 9.258, 6.626], [2.622, 1.268, 6.519], [8.585, 3.684, 6.532], [8.774, 4.814, 7.712], [2.877, 6.382, 7.438], [2.907, 1.553, 9.411], [6.706, 0.15, 6.299], [2.934, 7.616, 5.167], [1.292, 8.655, 6.88], [2.412, 9.731, 13.679], [8.154, 0.487, 7.027], [1.854, 2.555, 5.94], [8.584, 9.895, 11.036], [3.262, 4.896, 9.481], [9.3, 1.592, 13.786], [7.468, 2.911, 12.178], [9.471, 7.399, 7.099], [8.951, 2.885, 12.855], [7.084, 4.106, 5.941], [8.959, 4.166, 13.81], [0.425, 1.714, 11.024], [8.253, 5.403, 11.468], [5.855, 9.504, 10.964], [10.009, 3.853, 5.686], [5.543, 4.683, 8.089], [4.734, 7.165, 19.073], [9.895, 7.519, 11.046], [8.421, 6.823, 10.816], [5.361, 3.931, 10.778], [2.398, 8.202, 13.202], [2.164, 1.002, 8.078], [7.227, 9.355, 11.837], [2.068, 5.464, 8.501], [10.164, 2.959, 11.736], [4.053, 2.591, 8.924], [6.101, 1.483, 10.543], [8.352, 6.4, 7.731], [6.032, 5.204, 6.615], [10.206, 9.215, 8.872], [9.316, 3.325, 23.189], [1.81, 10.185, 22.57], [7.486, 1.092, 20.988], [7.504, 5.614, 15.827], [7.358, 0.465, 17.917], [6.933, 2.057, 15.326], [3.252, 8.586, 23.018], [0.913, 0.154, 15.698], [9.975, 1.908, 20.994], [3.051, 0.197, 15.454], [9.894, 8.669, 24.833], [6.008, 3.482, 22.238], [1.84, 1.59, 24.495], [3.021, 1.549, 22.832], [8.812, 7.31, 16.244], [4.97, 5.682, 21.926], [5.112, 2.848, 15.206], [4.069, 3.367, 22.984], [8.627, 1.406, 22.984], [0.555, 0.201, 20.978], [2.822, 8.079, 21.081], [6.751, 4.742, 23.729], [5.906, 10.472, 21.798], [9.971, 8.464, 17.562], [9.706, 7.019, 22.947], [7.153, 7.732, 24.76], [5.878, 6.606, 23.808], [4.8, 0.989, 16.313], [9.821, 10.16, 22.693], [1.445, 3.541, 22.695], [1.921, 8.637, 24.648], [7.12, 8.872, 20.618], [10.144, 4.999, 21.3], [0.567, 6.912, 24.408], [1.664, 6.801, 22.71], [2.088, 1.716, 20.931], [8.467, 8.316, 19.179], [2.349, 5.003, 20.846], [1.833, 5.016, 24.718], [8.49, 1.373, 19.265], [0.322, 4.218, 18.97], [9.529, 9.983, 19.754], [0.599, 10.099, 17.684], [9.779, 7.165, 20.096], [8.66, 5.229, 22.949], [6.859, 2.208, 23.365], [0.929, 3.468, 20.712], [3.712, 7.346, 13.612], [1.186, 6.679, 20.654], [2.964, 5.162, 23.009], [0.452, 3.374, 24.389], [7.264, 8.055, 17.313], [8.323, 8.528, 23.355], [9.836, 1.409, 24.676], [3.313, 8.701, 19.155], [7.618, 4.35, 21.247], [7.364, 6.886, 22.329], [7.32, 10.322, 23.352], [5.842, 7.215, 20.813], [9.857, 5.2, 24.73], [1.62, 9.936, 19.496], [5.337, 8.377, 22.571], [7.235, 6.4, 19.489], [1.908, 7.189, 18.867], [3.882, 6.752, 24.07], [4.248, 0.01, 23.256], [4.657, 9.844, 20.124], [9.139, 5.946, 17.705], [8.882, 5.034, 19.598], [4.976, 1.777, 21.375], [5.278, 4.606, 14.197], [0.628, 10.259, 24.282], [2.148, 5.358, 17.103], [4.606, 9.318, 15.145], [8.85, 9.304, 15.398], [4.3, 6.89, 16.201], [4.486, 1.741, 18.834], [8.105, 3.324, 18.762], [4.999, 2.294, 12.922], [2.684, 3.734, 12.859], [10.237, 1.323, 18.068], [2.752, 9.822, 17.336], [7.331, 9.997, 13.283], [3.081, 2.193, 14.971], [0.925, 5.067, 14.841], [4.926, 3.933, 16.981], [6.266, 7.518, 14.495], [10.17, 10.068, 13.788], [9.282, 3.222, 16.254], [6.011, 5.927, 17.427], [6.784, 10.318, 15.727], [7.144, 5.622, 13.491]]}, "structure_after_r2SCAN": {"cell_angstrom": [10.5, 10.5, 30.0], "elements": "O O Si Si Si O O O Si O O Si O O Si O Si O Si Si O O O O O Si O Si O O O O Si O Si Si O O Si O O O O Si O O O O O O Si O O Si O O O O O O Si O Si O Si Si O O O Si Si O O O O O O O Hf O O Hf O Hf O Hf Hf O Hf O Hf Hf O O Hf O O O Hf O O O O O O Hf O O Hf O O Hf O O Hf O Hf O Hf O Hf Hf Hf O Hf O Hf O O O Hf O O O O O O O O O Hf O O Hf Ra O O O Ra O O Ra O O O O O O O Th Ra Th Th Th", "tags": "11100011100110011011101000011110000000100010011110101111001111101011100022111121112122111221121122212221122111211111211112212211121212112211111211111111111111111111", "positions_angstrom": [[3.696, 0.439, 10.264], [10.093, 1.233, 9.663], [0.916, 6.94, 10.998], [5.177, 0.056, 6.906], [10.236, 8.836, 7.291], [8.065, 0.122, 8.605], [1.214, 7.762, 13.88], [9.45, 6.802, 14.093], [6.015, 2.612, 11.642], [1.141, 4.42, 7.685], [4.697, 5.555, 5.725], [0.448, 6.267, 13.774], [0.712, 0.508, 11.896], [2.021, 5.082, 5.32], [1.091, 3.98, 6.119], [2.075, 7.999, 11.447], [4.797, 7.733, 14.7], [6.965, 6.523, 6.868], [9.282, 10.341, 9.596], [4.646, 4.062, 9.295], [1.154, 6.307, 9.532], [5.476, 10.496, 8.468], [8.074, 6.958, 9.216], [4.266, 1.364, 6.506], [8.49, 2.088, 6.876], [3.159, 6.142, 5.851], [2.283, 10.496, 5.535], [5.302, 0.217, 10.04], [0.857, 5.829, 12.213], [1.873, 2.341, 10.365], [7.483, 7.746, 11.738], [9.384, 10.019, 6.496], [2.674, 8.983, 6.049], [4.204, 9.258, 6.626], [2.622, 1.268, 6.519], [8.585, 3.684, 6.532], [8.774, 4.814, 7.712], [2.877, 6.382, 7.438], [2.929, 1.57, 9.398], [6.706, 0.15, 6.299], [2.934, 7.616, 5.167], [1.292, 8.655, 6.88], [2.564, 9.832, 13.472], [8.154, 0.487, 7.027], [1.854, 2.555, 5.94], [8.619, 9.944, 11.015], [3.256, 4.906, 9.492], [9.374, 1.587, 13.704], [7.522, 2.942, 12.122], [9.471, 7.399, 7.099], [9.015, 2.884, 12.797], [7.084, 4.106, 5.941], [9.051, 4.18, 13.721], [0.448, 1.737, 10.93], [8.338, 5.418, 11.359], [5.881, 9.515, 10.934], [10.009, 3.853, 5.686], [5.543, 4.683, 8.089], [4.803, 7.095, 18.869], [9.946, 7.585, 11.014], [8.486, 6.862, 10.774], [5.364, 3.932, 10.767], [2.521, 8.308, 13.004], [2.164, 1.002, 8.078], [7.259, 9.375, 11.796], [2.068, 5.464, 8.501], [10.207, 2.969, 11.663], [4.058, 2.612, 8.88], [6.157, 1.511, 10.469], [8.352, 6.4, 7.731], [6.032, 5.204, 6.615], [10.206, 9.215, 8.872], [9.386, 3.274, 22.994], [1.88, 10.134, 22.375], [7.534, 1.086, 20.807], [7.623, 5.626, 15.674], [7.426, 0.451, 17.781], [7.021, 2.107, 15.224], [3.323, 8.534, 22.824], [1.015, 0.123, 15.533], [10.037, 1.862, 20.825], [3.138, 0.234, 15.296], [9.965, 8.618, 24.638], [6.083, 3.412, 22.062], [1.911, 1.539, 24.3], [3.092, 1.498, 22.637], [8.895, 7.329, 16.093], [5.04, 5.652, 21.73], [5.19, 2.853, 15.124], [4.14, 3.316, 22.79], [8.698, 1.355, 22.789], [0.622, 0.148, 20.784], [2.904, 8.018, 20.882], [6.822, 4.69, 23.534], [5.977, 10.414, 21.614], [10.044, 8.482, 17.402], [9.777, 6.968, 22.753], [7.224, 7.681, 24.565], [5.948, 6.554, 23.613], [4.887, 0.998, 16.155], [9.891, 10.109, 22.498], [1.516, 3.49, 22.5], [1.992, 8.586, 24.454], [7.233, 8.83, 20.481], [10.198, 4.946, 21.114], [0.637, 6.86, 24.214], [1.734, 6.75, 22.515], [2.151, 1.662, 20.722], [8.572, 8.272, 19.017], [2.422, 4.938, 20.654], [1.903, 4.965, 24.523], [8.558, 1.358, 19.101], [0.412, 4.203, 18.795], [9.573, 9.976, 19.576], [0.697, 10.092, 17.521], [9.888, 7.162, 19.956], [8.731, 5.178, 22.755], [6.935, 2.161, 23.196], [0.974, 3.411, 20.53], [3.812, 7.412, 13.397], [1.292, 6.624, 20.44], [3.034, 5.111, 22.814], [0.523, 3.322, 24.194], [7.331, 8.044, 17.15], [8.393, 8.477, 23.16], [9.907, 1.357, 24.482], [3.378, 8.631, 18.945], [7.671, 4.292, 21.05], [7.43, 6.838, 22.143], [7.39, 10.271, 23.158], [5.902, 7.208, 20.622], [9.927, 5.148, 24.535], [1.66, 9.801, 19.338], [5.408, 8.326, 22.376], [7.299, 6.373, 19.332], [2.01, 7.118, 18.653], [3.953, 6.701, 23.875], [4.319, -0.042, 23.062], [4.766, 9.71, 19.952], [9.195, 6.006, 17.597], [8.941, 4.995, 19.426], [5.022, 1.699, 21.21], [5.337, 4.596, 14.059], [0.699, 10.207, 24.088], [2.355, 5.167, 17.034], [4.678, 9.319, 15.022], [8.919, 9.309, 15.258], [4.348, 6.874, 16.003], [4.5, 1.649, 18.685], [8.218, 3.305, 18.568], [5.062, 2.231, 12.855], [2.839, 3.87, 12.746], [10.378, 1.316, 17.952], [2.859, 9.889, 17.212], [7.338, 10.047, 13.218], [3.136, 2.236, 14.873], [1.089, 5.197, 14.751], [4.984, 3.931, 16.889], [6.34, 7.511, 14.339], [10.248, 10.05, 13.667], [9.489, 3.295, 16.162], [6.084, 5.948, 17.243], [6.856, 10.365, 15.6], [7.236, 5.584, 13.401]]}, "run_times": ["melt and quench of 2 cells with the learned potential PET-MAD, 64 runs (164 atoms): 2,146 to 8,077 s each on 4 vCPUs (AMD EPYC, Intel Xeon).", "r²SCAN relaxation, 128 runs (164 atoms): 296 to 2,464 s each on 16 vCPUs (AMD EPYC, Intel Xeon).", "HSE06 single point, 4 runs (164 atoms): 992 to 1,272 s each on 16 vCPUs (Intel Xeon)."]}